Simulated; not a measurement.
{"reaction": "NbF4(OH) → NbF4 + OH", "what": "Loss of OH from tetrafluoro(hydroxo)niobium as a radical, in the gas", "ligands": {"OH": "hydroxo"}, "about": "Each species is calculated as one uncharged molecule in vacuum, in its lowest form found, whatever its form in a real solid, liquid or vapour. Molecules are chosen to fill series, and some have never been made.", "series": ["Loss of OH from MF4(OH) as a radical, in the gas", "Loss of X from NbF4X as a radical, in the gas", "Loss of OH from Nb(OH)Z4 as a radical, in the gas"], "method": {"program": "The DFT code, in Gaussian basis sets, with all electrons and scalar relativity (X2C).", "structures": "Shapes, conformers and spins were searched with the learned potential OrbMol-v2. The lowest few of each spin were then relaxed in PBE0-D3(BJ), which also gave the harmonic vibrations. That used x2c-TZVPPall on C and H, and the energies' basis on other atoms.", "energies": "Single points on those structures, each with a search for lower electronic states, in x2c-TZVPPall (quadruple zeta from K on) with added diffuse functions, and with no counterpoise correction. Open shells are unrestricted, and so is a singlet where that lowers it. Each species has the spin that is lowest in ωB97M-V, which is the main method. ωB97M(2) is a double hybrid. Its second-order term can fail badly for a partly filled d shell, above all in the first row.", "CCSD(T)": "On restricted Hartree–Fock orbitals, in x2c-TZVPPall, plus MP2's change on going to x2c-QZVPPall with added diffuse functions. Hf to Hg instead have cc-pwCVTZ-PP and cc-pwCVQZ-PP, with core potentials. The valence is correlated, with any shells just under it, and the rest is frozen. It isn't extrapolated to a complete basis.", "thermal_terms": "An ideal gas at 1 bar, of rigid rotors with PBE0-D3(BJ)'s unscaled harmonic vibrations. The entropy of modes under about 100 cm⁻¹ is damped by Grimme's formula. Only one conformer counts, so entropies and free energies of floppy molecules are rough. All the methods share these terms, and the spin–orbit shift.", "charges_and_bond_orders": "Intrinsic charges and spin populations come from the DFT code's own form of intrinsic atomic orbitals, and bond orders are Wiberg–Mayer indices in similar orbitals.", "spin_orbit_coupling": "Its shift is that of self-consistent two-component PBE0, in a triple-zeta basis with spin–orbit core potentials on heavy atoms. A light degenerate radical has its first-order lowering instead, and a free F, Cl or Br atom has its hydride's shift plus that lowering (an atom's from the DFT code's built-in PBE atom)."}, "check_against_measurements": "This reaction counts as unchecked, as the check had too few cases like it. On 30 measured transition metals' bond enthalpies (nearly all to F, Cl or methyl, and none of them to Zr or Hf), ωB97M-V is off by a mean of 18 kJ/mol (4.8%), and passes the marks that were set beforehand.", "check_of_the_search": "Of 139 random reactions that were searched again, with 2.5 times the effort and other random starts, 0 of 263 species and 2 of 32 saddles came out over 4 kJ/mol lower. The largest fall in a barrier was 41 kJ/mol (13%). The reaction enthalpies moved by a mean of 0.1 kJ/mol (0.04%). That leaves out 1 whose repeat hadn't ended.", "products_less_reactants": {"enthalpy_at_298_K_kJ_per_mol": {"ωB97M-V": 412.3, "PBE0-D3(BJ)": 407.9, "r²SCAN-D4": 429.0, "ωB97M(2)": 422.5, "CCSD(T)": 418.7}, "agreement": "The 5 values agree on its sign. They span 21 kJ/mol, or 5% of ωB97M-V's.", "its_parts_kJ_per_mol": {"ωB97M-V electronic energy": 422.4, "spin–orbit shift": -1.0, "PBE0-D3(BJ) zero-point energy": -14.3, "heating to 298 K": 5.2}, "PBE0-D3(BJ)_entropy_at_298_K_J_per_mol_K": 153, "ωB97M-V_Gibbs_energy_at_1_bar_kJ_per_mol": {"298 K": 367, "500 K": 335, "700 K": 304}, "D3(BJ)_dispersion's_part_of_PBE0's_value_kJ_per_mol": 4.0}, "the_broken_bond_in_PBE0-D3(BJ)": {"ligand": "OH", "distances_Å": {"Nb–O": 1.862}, "bond_order": 1.06, "relaxed_force_constant_N_per_m": 388, "ligand's_intrinsic_charge_e": -0.3, "ligand's_Bader_charge_e": -0.51, "electronic_energy_to_part_the_unrelaxed_fragments_kJ_per_mol": 487, "their_relaxation_afterwards_kJ_per_mol": {"the rest": -69, "the ligand": 0}}, "ceilings_on_the_rate": {"method": "A rough ceiling, as no path was searched: the equilibrium constant, times the rate at which the two products would rejoin if every collision of hard spheres 5 Å across did so, and at most kT/h. A barrier to rejoining, a change of spin or the need to line up makes the real rate lower, perhaps by powers of ten. It's the forward rate alone, in the high-pressure limit, so a small molecule at a reactor's pressure can be far slower, and a surface far faster. The rates aren't checked against measurements, and an error of 10 kJ/mol changes one 8-fold at 300 °C. The methods share their entropies, whose error can be tenfold too, and isn't in the spread.", "200 °C": {"log10_of_the_rate_per_s": {"ωB97M-V": -27.5, "PBE0-D3(BJ)": -27.0, "r²SCAN-D4": -29.3, "ωB97M(2)": -28.6, "CCSD(T)": -28.2}, "spread_across_methods_in_powers_of_ten": 2.3, "in_ωB97M-V": {"set_by": "the products' parting", "ΔH_kJ_per_mol": 412, "log10_of_the_prefactor_of_exp(−ΔH/RT)_per_s": 18.0}}, "300 °C": {"log10_of_the_rate_per_s": {"ωB97M-V": -19.6, "PBE0-D3(BJ)": -19.2, "r²SCAN-D4": -21.1, "ωB97M(2)": -20.5, "CCSD(T)": -20.1}, "spread_across_methods_in_powers_of_ten": 1.9, "in_ωB97M-V": {"set_by": "the products' parting", "ΔH_kJ_per_mol": 411, "log10_of_the_prefactor_of_exp(−ΔH/RT)_per_s": 17.9}}, "400 °C": {"log10_of_the_rate_per_s": {"ωB97M-V": -14.0, "PBE0-D3(BJ)": -13.7, "r²SCAN-D4": -15.3, "ωB97M(2)": -14.8, "CCSD(T)": -14.5}, "spread_across_methods_in_powers_of_ten": 1.6, "in_ωB97M-V": {"set_by": "the products' parting", "ΔH_kJ_per_mol": 410, "log10_of_the_prefactor_of_exp(−ΔH/RT)_per_s": 17.8}}}, "species": [{"species": "NbF4(OH)", "name": "tetrafluoro(hydroxo)niobium", "formula": "HF4NbO", "spin": "singlet", "starts_relaxed": {"by the learned potential": 24, "by DFT, until clearly higher": 4}, "in_PBE0-D3(BJ)": {"bonds_to_the_centre": [{"ligand": "F", "count": 2, "distances_Å": {"Nb–F": 1.842}, "bond_order": 0.84, "relaxed_force_constant_N_per_m": 448, "ligand's_intrinsic_charge_e": -0.45}, {"ligand": "F", "count": 1, "distances_Å": {"Nb–F": 1.878}, "bond_order": 0.77, "relaxed_force_constant_N_per_m": 396, "ligand's_intrinsic_charge_e": -0.49}, {"ligand": "F", "count": 1, "distances_Å": {"Nb–F": 1.863}, "bond_order": 0.81, "relaxed_force_constant_N_per_m": 427, "ligand's_intrinsic_charge_e": -0.46}, {"ligand": "OH", "count": 1, "distances_Å": {"Nb–O": 1.862}, "bond_order": 1.06, "relaxed_force_constant_N_per_m": 388, "ligand's_intrinsic_charge_e": -0.3}], "angles_degrees": {"F–Nb–F": [89, 91, 123, 179], "F–Nb–O": [90, 91, 118, 119]}, "centre's_charge_e": {"intrinsic": 2.14, "Bader": 3.08}, "dipole_moment_D": 2.08, "highest_filled_level_eV": -11.14, "orbital_gap_eV": 8.0, "zero_point_energy_kJ_per_mol": 58.4, "entropy_at_298_K_J_per_mol_K": 367, "strongest_harmonic_infrared_bands_[cm⁻¹,km/mol]": [[584, 146], [695, 374], [725, 313], [768, 121], [3884, 228]], "atoms_Å": "Nb 0.000 0.000 0.000; F -1.319 -0.916 -0.902; F 1.274 -0.729 -1.171; F 0.558 1.686 -0.487; F -1.270 0.734 1.149; O 0.846 -0.843 1.428; H 1.626 -1.396 1.327"}}, {"species": "NbF4", "name": "niobium tetrafluoride", "formula": "F4Nb", "spin": "doublet", "⟨S²⟩_in_ωB97M-V": 0.751, "starts_relaxed": {"by the learned potential": 16, "by DFT, until clearly higher": 6}, "in_PBE0-D3(BJ)": {"bonds_to_the_centre": [{"ligand": "F", "count": 4, "distances_Å": {"Nb–F": 1.856}, "bond_order": 0.85, "relaxed_force_constant_N_per_m": 442, "ligand's_intrinsic_charge_e": -0.47}], "angles_degrees": {"F–Nb–F": [100, 130]}, "centre's_charge_e": {"intrinsic": 1.89, "Bader": 2.62}, "centre's_intrinsic_spin_population": 0.93, "dipole_moment_D": 0.0, "highest_filled_level_eV": -6.53, "orbital_gap_eV": 3.97, "zero_point_energy_kJ_per_mol": 21.6, "entropy_at_298_K_J_per_mol_K": 336, "strongest_harmonic_infrared_bands_[cm⁻¹,km/mol]": [[164, 59], [657, 118], [711, 485]], "atoms_Å": "Nb 0.000 0.000 0.000; F 0.040 1.350 -1.274; F -0.853 -0.076 1.647; F 1.773 0.017 0.551; F -0.960 -1.292 -0.924"}}, {"species": "OH", "name": "hydroxyl radical", "formula": "HO", "smiles": "[OH]", "spin": "doublet", "⟨S²⟩_in_ωB97M-V": 0.753}], "run_times": ["search over shapes, conformers and spins, with the learned potential OrbMol-v2, 3 runs (2 to 7 atoms): 14 to 23 s each on 4 vCPUs (AMD EPYC, Intel Xeon).", "PBE0-D3(BJ) relaxations and vibrations, in the DFT code, 3 runs (2 to 7 atoms): 5 to 573 s each on 4 vCPUs (AMD EPYC).", "single points in four functionals, with PBE0's charges and bond orders, in the DFT code, 3 runs (2 to 7 atoms): 8 to 49 s each on 4 vCPUs (AMD EPYC).", "PBE0 single points without and with spin–orbit coupling, in the DFT code, 3 runs (2 to 7 atoms): 4 to 21 s each on 4 vCPUs (AMD EPYC).", "CCSD(T) in a triple-zeta basis, and MP2 in a quadruple-zeta one, in the DFT code, 2 runs (5 to 7 atoms): 44 to 115 s each on 8 vCPUs (AMD EPYC).", "CCSD(T) in a triple-zeta basis, and MP2 in a quadruple-zeta one, in the DFT code (2 atoms): 3 s on 4 vCPUs (AMD EPYC).", "PBE0-D3(BJ) single points of the two unrelaxed fragments, in the DFT code (5 atoms): 10 s on 4 vCPUs (AMD EPYC)."]}